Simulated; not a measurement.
{"material": "amorphous SiO₂/largely crystalline HfO₂ with an oxide layer of Nb, at 3.6×10¹⁴ cations/cm²", "family": "thinner and thicker dipole layers between amorphous silica and largely crystalline hafnia", "design": {"dopant": "Nb", "codopant": null, "share": 50, "cations": 4}, "added_cations_1e14_per_cm2": {"Nb": 3.63}, "method": "Learned potentials made this structure. NEP89 quenched the two films, and PET-MAD relaxed them, and then, with every mass set to 25 u, melted the middle of the stack at 5000 K, held it at 3200 K for 4.5 ps, cooled it to 1400 K in 9 ps and then to 100 K, and relaxed it. r²SCAN at 500 eV (PAW, Γ point, dipole correction) then relaxed it for up to 12 steps, towards 0.12 eV/Å. Atoms tagged 0 stayed where the potentials put them, and those tagged 2 moved as one body. The undoped stacks' and crystalline oxides' values were calculated beforehand in the DFT code, with the same PAW files. A threshold shift is the vacuum step of a blank, which is the same stack with a layer of HfO₂, less this stack's. The blank's layer has as many cations as this one. What HSE06 adds to the blank is taken from a blank with eight. No cell was tested for whether bonds still join the silica to the hafnia.", "check_against_measurements": "At this dose the method failed its check. With La, Al and Y, mean shifts from the blank were 0.165 V off, where predicting no shift gives 0.166, though the three came out in the measured order. From the stack with no layer, which wasn't the check's zero, they were 0.05 V off. The measured values were interpolated or scaled from other doses, and the other elements and quantities are unchecked at this one. No measured shift was compared for Nb.", "limits": "There is no silicon channel, gate metal or fixed charge, and the layer was put at the interface by hand. The potentials have no explicit long-range electrostatics. PET-MAD's energies favour large dipoles more than r²SCAN's do, so it probably exaggerates differences between layers. The slab's free faces can set its gap. The melt's height is fixed by an assumed volume for each oxide, which the added thickness mostly repeats.", "note": "This is one small glass. Its step scatters from glass to glass by 0.6 to 1.2 V, depending on the layer, so only the mean of many is a prediction. A state's shares are as the DFT code divides it among the atoms, and another division would give other shares.", "zero_of_the_shifts": "The blank only adds HfO₂ to HfO₂, which should shift nothing, yet its vacuum step lies 0.21 ± 0.05 V from that of the stack with no layer, for an unknown cause. So the zero of these shifts is unsure by about that much, and those from the blank were mostly more negative than the measured ones.", "threshold_shift_of_all_cells_V": {"mean": -0.245, "standard_error": 0.067, "cells": 128, "mean_from_the_stack_with_no_layer": -0.032}, "r2SCAN": {"vacuum_step_hafnia_less_silica_eV": -1.798, "slab_gap_eV": 3.36, "highest_filled_state_shares": {"O": 0.96, "Si": 0.0, "Hf": 0.02, "Nb": 0.01}, "lowest_empty_state_shares": {"O": 0.33, "Si": 0.0, "Hf": 0.11, "Nb": 0.56}, "threshold_shift_V": 0.369, "largest_force_left_eV_per_angstrom": 0.051, "dopants": {"Nb": {"effective_coordination_number": 4.83, "oxygen_bond_angstrom": 1.939, "share_of_its_oxygens_on_Si": 0.11, "share_of_its_oxygens_on_Hf": 0.84}}, "Si_O_Si_bridges": 45, "oxygens_on_one_Si": 6, "O_O_bonds": 0}, "structure_from_the_learned_potentials": {"cell_angstrom": [10.5, 10.5, 28.0], "elements": "O O O O O Si Si O O O O O O O Si O O Si O O O Si Si Si Si O O Si O O O Si O Si O O O O O O O Si O O O Si O Si O O Si Si O O Si O Si O O Si Si O O O Si O Si O O Si O Si O O O O Hf Hf O Hf Hf O O O O O O O O Hf O O Hf Hf O Hf O Hf Hf O O O Hf O Hf Hf O Hf O Hf O O O O Hf O Hf Hf O Hf O Hf O Hf O O O O O O O O O O O O O O O Hf Hf Hf O O Nb O Nb O O O O O O Nb O O Nb O", "tags": "00010000110000011110000101110100111110010010011010111110110100111001111021121221221111122221212221111121122211212212122211121112221211222121211211111111111111", "positions_angstrom": [[8.595, 2.858, 5.106], [7.49, 2.323, 7.416], [4.572, 2.184, 7.7], [4.236, 3.865, 12.056], [8.938, 7.068, 8.357], [7.246, 3.088, 6.007], [4.482, 1.883, 6.111], [7.182, 4.684, 6.289], [7.444, 1.006, 12.347], [3.827, 0.378, 9.662], [0.291, 10.341, 7.77], [3.583, 8.041, 5.654], [9.866, 8.601, 6.064], [5.073, 6.066, 6.218], [10.054, 2.414, 5.708], [9.878, 4.766, 11.542], [1.84, 4.661, 11.645], [4.35, 1.861, 9.339], [3.154, 2.776, 9.966], [5.875, 2.416, 5.427], [7.478, 7.368, 6.256], [3.532, 6.531, 6.258], [8.811, 2.454, 8.338], [6.076, 7.482, 13.436], [6.568, 6.095, 6.792], [8.771, 3.684, 9.364], [2.106, 8.691, 9.998], [3.962, 2.728, 13.196], [2.935, 6.519, 7.778], [3.536, 5.212, 9.773], [10.207, 0.818, 5.37], [3.209, 9.513, 6.241], [3.368, 3.493, 14.466], [0.78, 8.783, 10.888], [1.079, 10.027, 11.894], [3.013, 1.503, 12.641], [8.993, 1.135, 9.262], [2.65, 5.409, 5.444], [6.499, 6.269, 8.413], [5.704, 2.032, 10.298], [4.184, 0.282, 5.866], [2.167, 3.931, 5.985], [0.942, 5.624, 9.454], [8.343, 9.506, 7.883], [10.048, 2.59, 7.318], [7.662, 6.862, 9.37], [5.512, 2.133, 13.124], [9.527, 10.202, 8.78], [7.889, 5.82, 10.535], [0.786, 3.398, 5.282], [3.186, 4.119, 10.9], [2.126, 0.167, 12.977], [9.991, 9.267, 10.022], [4.63, 8.516, 10.165], [0.66, 5.649, 11.07], [2.064, 4.099, 7.619], [3.454, 9.334, 9.418], [1.08, 0.739, 14.104], [1.741, 9.798, 5.646], [8.488, 4.37, 10.801], [8.673, 8.107, 7.088], [3.147, 9.31, 7.844], [0.528, 7.247, 11.474], [5.643, 6.741, 11.997], [5.856, 8.148, 11.147], [3.262, 2.797, 5.58], [2.335, 5.307, 8.69], [7.142, 8.18, 10.146], [9.677, 8.911, 14.766], [6.497, 2.166, 11.732], [8.937, 0.884, 14.773], [0.245, 10.005, 6.18], [3.897, 2.738, 22.828], [7.442, 4.606, 17.209], [6.169, 8.943, 12.576], [1.456, 2.738, 22.888], [9.144, 0.886, 18.777], [2.605, 4.487, 22.463], [9.105, 7.987, 20.874], [2.965, 7.864, 14.692], [0.017, 6.236, 21.364], [9.146, 9.742, 22.824], [4.987, 2.833, 19.155], [4.958, 6.215, 19.25], [2.218, 4.428, 17.113], [5.076, 9.67, 19.217], [10.111, 9.663, 19.293], [9.145, 2.741, 22.826], [6.704, 2.739, 22.881], [2.604, 0.987, 22.462], [6.385, 0.99, 21.063], [7.696, 6.264, 19.079], [7.851, 4.489, 22.455], [3.566, 4.491, 18.759], [1.456, 9.735, 22.887], [0.018, 2.739, 21.358], [9.108, 0.995, 20.87], [1.932, 4.824, 15.048], [3.596, 0.997, 18.691], [7.76, 2.486, 18.549], [10.17, 7.708, 17.185], [6.53, 9.994, 15.325], [2.604, 7.986, 22.464], [5.208, 0.959, 17.35], [8.997, 7.206, 15.373], [5.267, 6.239, 21.354], [6.381, 4.49, 21.064], [7.852, 7.988, 22.456], [6.711, 2.315, 15.51], [6.158, 2.897, 17.335], [3.857, 0.99, 20.876], [7.591, 7.641, 16.907], [6.705, 6.24, 22.879], [3.898, 9.742, 22.833], [8.911, 7.994, 18.757], [3.856, 7.993, 20.877], [3.583, 8.106, 18.835], [7.854, 0.99, 22.453], [1.133, 0.988, 21.072], [0.02, 9.737, 21.357], [10.262, 6.377, 19.257], [8.762, 4.381, 18.78], [2.574, 9.745, 18.685], [5.267, 2.739, 21.355], [1.652, 9.25, 15.764], [10.258, 2.622, 19.159], [2.372, 6.353, 18.838], [1.131, 4.49, 21.077], [1.458, 6.236, 22.894], [3.9, 6.239, 22.83], [7.792, 9.862, 18.295], [6.706, 9.74, 22.882], [4.933, 7.951, 17.28], [2.324, 6.715, 16.304], [9.102, 4.495, 20.871], [3.854, 4.493, 20.874], [9.146, 6.238, 22.835], [2.451, 1.416, 16.991], [1.133, 7.983, 21.075], [6.103, 9.631, 17.263], [5.266, 9.74, 21.358], [6.23, 6.214, 17.655], [0.799, 3.141, 15.577], [6.383, 7.99, 21.065], [0.857, 6.181, 17.523], [3.04, 9.444, 13.453], [1.125, 2.64, 17.324], [10.312, 0.944, 17.093], [4.907, 7.454, 14.544], [2.277, 6.324, 13.765], [7.472, 6.967, 14.099], [2.438, 2.788, 19.007], [7.44, 3.494, 11.656], [7.221, 0.937, 14.33], [0.018, 5.875, 15.448], [10.32, 4.542, 17.609], [0.228, 10.332, 15.46], [4.935, 4.583, 17.224]]}, "structure_after_r2SCAN": {"cell_angstrom": [10.5, 10.5, 28.0], "elements": "O O O O O Si Si O O O O O O O Si O O Si O O O Si Si Si Si O O Si O O O Si O Si O O O O O O O Si O O O Si O Si O O Si Si O O Si O Si O O Si Si O O O Si O Si O O Si O Si O O O O Hf Hf O Hf Hf O O O O O O O O Hf O O Hf Hf O Hf O Hf Hf O O O Hf O Hf Hf O Hf O Hf O O O O Hf O Hf Hf O Hf O Hf O Hf O O O O O O O O O O O O O O O Hf Hf Hf O O Nb O Nb O O O O O O Nb O O Nb O", "tags": "00010000110000011110000101110100111110010010011010111110110100111001111021121221221111122221212221111121122211212212122211121112221211222121211211111111111111", "positions_angstrom": [[8.595, 2.858, 5.106], [7.49, 2.323, 7.416], [4.572, 2.184, 7.7], [4.187, 3.809, 12.074], [8.938, 7.068, 8.357], [7.246, 3.088, 6.007], [4.482, 1.883, 6.111], [7.182, 4.684, 6.289], [7.41, 0.912, 12.249], [3.717, 0.399, 9.66], [0.291, 10.341, 7.77], [3.583, 8.041, 5.654], [9.866, 8.601, 6.064], [5.073, 6.066, 6.218], [10.054, 2.414, 5.708], [9.854, 4.71, 11.53], [1.803, 4.613, 11.639], [4.311, 1.852, 9.322], [3.134, 2.789, 9.947], [5.875, 2.416, 5.427], [7.478, 7.368, 6.256], [3.532, 6.531, 6.258], [8.811, 2.454, 8.338], [6.073, 7.379, 13.379], [6.568, 6.095, 6.792], [8.74, 3.694, 9.344], [2.105, 8.611, 9.972], [3.936, 2.618, 13.163], [2.935, 6.519, 7.778], [3.513, 5.228, 9.803], [10.207, 0.818, 5.37], [3.209, 9.513, 6.241], [3.334, 3.339, 14.457], [0.775, 8.718, 10.858], [1.119, 9.914, 11.895], [3.007, 1.373, 12.631], [8.995, 1.136, 9.265], [2.65, 5.409, 5.444], [6.499, 6.269, 8.413], [5.669, 1.998, 10.27], [4.184, 0.282, 5.866], [2.167, 3.931, 5.985], [0.927, 5.593, 9.442], [8.343, 9.506, 7.883], [10.048, 2.59, 7.318], [7.664, 6.85, 9.37], [5.486, 2.048, 13.073], [9.527, 10.202, 8.78], [7.883, 5.808, 10.542], [0.786, 3.398, 5.282], [3.164, 4.108, 10.904], [2.144, 0.031, 12.997], [9.996, 9.258, 10.013], [4.644, 8.592, 10.171], [0.63, 5.6, 11.051], [2.064, 4.099, 7.619], [3.424, 9.338, 9.416], [1.07, 0.573, 14.111], [1.741, 9.798, 5.646], [8.455, 4.343, 10.794], [8.673, 8.107, 7.088], [3.147, 9.31, 7.844], [0.493, 7.195, 11.452], [5.609, 6.714, 11.919], [5.854, 8.147, 11.127], [3.262, 2.797, 5.58], [2.335, 5.307, 8.69], [7.147, 8.172, 10.142], [9.692, 8.676, 14.708], [6.477, 2.109, 11.694], [8.871, 0.594, 14.663], [0.245, 10.005, 6.18], [3.72, 2.495, 22.74], [7.324, 4.376, 17.118], [6.185, 8.882, 12.59], [1.278, 2.495, 22.801], [9.004, 0.658, 18.691], [2.427, 4.244, 22.375], [8.928, 7.744, 20.786], [2.991, 7.712, 14.735], [-0.161, 5.993, 21.276], [8.968, 9.499, 22.736], [4.841, 2.597, 19.066], [4.812, 5.983, 19.145], [2.102, 4.241, 17.048], [4.917, 9.433, 19.125], [9.956, 9.424, 19.206], [8.968, 2.498, 22.739], [6.526, 2.496, 22.794], [2.426, 0.744, 22.374], [6.207, 0.746, 20.975], [7.541, 6.035, 18.994], [7.673, 4.246, 22.368], [3.456, 4.252, 18.674], [1.278, 9.492, 22.799], [-0.159, 2.496, 21.27], [8.93, 0.752, 20.783], [1.872, 4.668, 15.001], [3.452, 0.746, 18.591], [7.622, 2.247, 18.456], [10.077, 7.486, 17.13], [6.438, 9.791, 15.248], [2.427, 7.743, 22.376], [5.061, 0.732, 17.255], [8.957, 7.004, 15.304], [5.089, 5.996, 21.266], [6.203, 4.246, 20.977], [7.674, 7.745, 22.368], [6.677, 2.062, 15.448], [6.041, 2.658, 17.235], [3.68, 0.746, 20.789], [7.501, 7.411, 16.819], [6.527, 5.997, 22.792], [3.72, 9.498, 22.746], [8.768, 7.773, 18.665], [3.678, 7.75, 20.789], [3.448, 7.864, 18.73], [7.676, 0.746, 22.366], [0.955, 0.745, 20.985], [-0.158, 9.494, 21.27], [10.095, 6.135, 19.176], [8.629, 4.151, 18.687], [2.431, 9.499, 18.6], [5.089, 2.496, 21.267], [1.626, 9.066, 15.763], [10.104, 2.402, 19.083], [2.21, 6.099, 18.833], [0.953, 4.247, 20.989], [1.28, 5.994, 22.807], [3.723, 5.996, 22.743], [7.654, 9.647, 18.197], [6.528, 9.497, 22.794], [4.806, 7.735, 17.174], [2.267, 6.563, 16.33], [8.924, 4.252, 20.784], [3.676, 4.25, 20.786], [8.968, 5.995, 22.748], [2.306, 1.17, 16.888], [0.955, 7.74, 20.987], [5.977, 9.416, 17.152], [5.089, 9.497, 21.271], [6.112, 5.984, 17.554], [0.725, 2.949, 15.494], [6.205, 7.747, 20.977], [0.751, 5.956, 17.493], [3.054, 9.315, 13.508], [1.005, 2.431, 17.235], [10.184, 0.74, 17.02], [4.931, 7.284, 14.506], [2.296, 6.198, 13.781], [7.479, 6.829, 13.982], [2.292, 2.557, 18.902], [7.412, 3.447, 11.637], [7.164, 0.714, 14.226], [-0.014, 5.67, 15.39], [10.202, 4.316, 17.532], [0.202, 10.122, 15.425], [4.817, 4.346, 17.129]]}, "run_times": ["melt and quench of 2 cells with the learned potential PET-MAD, 64 runs (158 atoms): 1,985 to 5,702 s each on 4 vCPUs (AMD EPYC, Intel Xeon).", "r²SCAN relaxation, 128 runs (158 atoms): 85 to 743 s each on 16 vCPUs (AMD EPYC, Intel Xeon).", "HSE06 single point, 4 runs (158 atoms): 402 to 542 s each on 16 vCPUs (AMD EPYC)."]}